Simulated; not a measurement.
{"reaction": "[Sn(NH₂OH)(H₂O)₄]²⁺ + NH₂OH ⇌ [Sn(NH₂OH)₂(H₂O)₂]²⁺ + 2 H₂O", "what": "Binding of NH₂OH, to give Sn(II) with 2 × hydroxylamine, at a net charge of +2", "ligand": {"name": "hydroxylamine", "as_a_neutral_molecule": "NH₂OH", "SMILES_without_its_movable_protons,_and_with_its_donors_numbered": "[NH2:1][O-:2]"}, "about": "An equilibrium in water at 25 °C and infinite dilution, of the sort that decides what wet etches, cleans and polishes dissolve and keep in solution. A complex here has one central atom, and is given in its lowest form found, with whatever number of bound waters that has. Ions and ligands are crossed to fill series, so many of these species would really precipitate, polymerise or react further, or form too slowly to be seen, and none of that is considered.", "series": ["Binding of NH₂OH, to give M(II) with 2 × hydroxylamine, at a net charge of +2", "Binding of L, with a charge of 0, to give Sn(II) with 2 × L, at a net charge of +2", "Binding of NH₂OH, to give Sn(II) with n × hydroxylamine, at a net charge of +2"], "method": {"solvent": "There are two models of the water, both inside a continuum. The fuller one gives each solute 12 explicit outer waters, beyond any that are bound to its centre. The other has no outer waters. The continuum has no hydrogen bonds, and hydrates small or highly charged ions too weakly, so without outer waters a reaction that neutralises charge is often too favourable by many powers of ten.", "structures": "The learned potential OrbMol-v2, with a cheap continuum and corrections from DFT, searched the number of bound waters, the donors, the protons' places, the shape and the conformation. The lowest forms were then relaxed in B3LYP-D4 by PySCF, in C-PCM water with SMD's radii, with def2-SVP on H to F, def2-TZVP on heavier atoms (less the main groups' f functions), and diffuse functions on N, chalcogens and halogens. They were ranked by their free energy in ωB97M-V, the main method, less 8 kJ/mol for each bound water, which is our estimate of its gain from outer waters. The lowest was given outer waters, as were any close second and any likely form with one or two more bound waters, which may last only among outer ones. The lowest of those was then taken, by that method and the potential's vibrations, or by DFT's own where those were in doubt. It's used in every method. The model with no outer waters uses the form from which that cluster was begun, which needn't be its own lowest. Except under its clusters, a species is described below as it is with no outer waters.", "outer_waters": "The learned potential searched about 250 arrangements of the outer waters on that form, and B3LYP-D4 relaxed the whole of the likeliest cluster in which the solute keeps its protons and ligands. Its vibrations are from one-sided differences of DFT's forces, less the potential's estimate of their anharmonic error. A solute X has the chemical potential of X(H₂O)₁₂, less that of (H₂O)₁₂ at a twelfth of the liquid's concentration. One minimum so stands for the liquid's many arrangements. Bound waters may come off as it relaxes, which leaves more than 12 outer ones, and those further ones are subtracted at water's own chemical potential. The solute's conformation isn't searched again among the waters, so it may keep an inner hydrogen bond that they would really open. A free ligand, or an ion with only water's ligands, usually has the mean of two or three independent searches. Any CCSD(T) value with outer waters is ωB97M-V's, plus what CCSD(T) changes in the reaction without them, in which each proton is for this counted as H₃O⁺ less H₂O. There is none if a species has another form among the waters.", "free_energies": "All methods share the terms for nuclear motion: a rigid rotor with B3LYP-D4's unscaled harmonic vibrations, from differences of its forces, with Grimme's free-rotor entropy for modes under about 100 cm⁻¹. Small imaginary wavenumbers, which waters' nearly free turns often give, count as real. The terms include the spin's multiplicity and the symmetry number, which for a complex and its clusters is that of its donors on the nearest ideal polyhedron, halved if it's chiral and its ligand isn't. A linear complex has the whole molecule's, if that is larger. Other forms, conformers and orbital degeneracy aren't counted. Solutes are at 1 mol/L, and water is the pure liquid.", "energies": "Final energies are single points by PySCF, in the def2-TZVPD basis with density fitting, in SMD's continuum of water at 25 °C, with SMD18's radii for Br and I and at least 2 Å for each metal. Elements past Kr have def2's scalar-relativistic core potentials, and there is no other relativity, no spin–orbit coupling and no counterpoise correction. The second continuum is C-PCM, with 1.2 times the van der Waals radii (1.32 Å for H, and at least 2.4 Å for metals) and no surface tensions. The values in a vacuum are on the same structures. There most ions with two or more negative charges don't bind their last electrons, which only the basis holds in. CCSD(T) is a composite estimate of its basis limit in a vacuum, with ωB97M-V's solvation energy added: Hartree–Fock in quadruple zeta, MP2's correlation extrapolated from triple and quadruple zeta (both by PySCF), and Psi4's DLPNO-CCSD(T) less its local MP2 in triple zeta, with its normal cut-offs, but for a tight one on pairs and looser ones on triples. The bases are jun-cc-pV(n+d)Z for H, B to F and Al to Cl, cc-pwCVnZ for the d block, and aug-cc-pwCVnZ less its highest diffuse shell for the heavier p block, with core potentials from Cu on. The d block's outer cores and the heavier p block's d shells are correlated, and other cores are frozen. On 14 small reactions of ours, the local approximation was 0.014 eV (0.6% of their mean size) from canonical CCSD(T) on average, and at most 0.04 eV (3%), and bound every complex a little too weakly.", "water": "With outer waters, a water molecule's chemical potential is the step from (H₂O)₁₂ to (H₂O)₁₃, by the means of about 16 searches of each. Without them, it's that of one molecule in the continuum, at 55.34 mol/L.", "properties": "Charges, spins and Wiberg's bond orders are of ωB97M-V's orbitals in SMD, in intrinsic atomic orbitals that are built on the free atoms' Hartree–Fock orbitals. The frontier levels are that calculation's too, where the lowest empty one is often a diffuse state, and the dipole is about the centre of mass.", "tests": "Of 464 species that were searched again with twice the starts, 13 came out over 14 kJ/mol lower with outer waters, which is 2.5 powers of ten in a constant, and 13 as much higher. The largest fall was 25 kJ/mol. Of 925 searches of outer waters on ions that had several, 1 ended over 25 kJ/mol above their middle one, or the lower of two. Such a stray is left out, but wouldn't be noticed in a complex with a ligand, which nearly always has only one. In 189 reactions with no outer waters, ωB97M-V/def2-QZVPPD was 2.9 kJ/mol from the main method on average (4.2% of their free energies' mean size). In 189 reactions with no outer waters, ωB97M-V by Psi4 was 0.9 kJ/mol from the main method on average (1.3% of their free energies' mean size).", "runs": "The runs below include those on rival forms, whose warnings needn't apply to the forms that are used."}, "results": [{"model": "with 12 outer waters", "equation": "[Sn(NH₂OH)(H₂O)₄]²⁺ + NH₂OH ⇌ [Sn(NH₂OH)₂(H₂O)₂]²⁺ + 2 H₂O", "known_error": "Against 553 binding constants that were measured, or follow from measured constants, ωB97M-V's values with 12 outer waters were 2.5 powers of ten off on average (50% of their mean size), with a mean error of +1.8. The other methods' average misses were: PBE0-D3(BJ) 3.3, r²SCAN-D4 2.9, CCSD(T) 2.5 (on 131). Between like-charged cases that differ only in the ion or the ligand, the 2741 changes were off by 67% of their measured mean size, and 92% of the 1754 of a power of ten or more had the right sign. Within one oxidation state, the 2708 changes were off by 67% of their measured mean size, and 92% of the 1736 of a power of ten or more had the right sign. The check of ωB97M-V, whose marks were 2 powers of ten, 50% and 85%, was missed. For the 270 with a ligand that we class, like this one, as binding by one donor, the mean error was +0.3, with a standard deviation of 1.9. For the 78 with this case's charges, the mean error was +2.4, with a standard deviation of 1.8. For the 15 with this ion, the mean error was +0.1, with a standard deviation of 3.9. Too few have this ligand to give an error for those.", "scatter": "Independent searches of one solute's outer waters scatter by about 6 kJ/mol, which here is a standard deviation of about 1.5 in the value.", "log₁₀ K of binding": {"ωB97M-V": 4.8, "PBE0-D3(BJ)": 7.4, "r²SCAN-D4": 5.7, "CCSD(T)": 5.8}, "agreement": "The 4 methods agree in sign, and span 2.6, or 54% of ωB97M-V's value. They share the structures and the model of the water, whose errors aren't in that spread."}, {"model": "with no outer waters", "equation": "[Sn(NH₂OH)(H₂O)₄]²⁺ + NH₂OH ⇌ [Sn(NH₂OH)₂(H₂O)₂]²⁺ + 2 H₂O", "known_error": "Against 553 binding constants that were measured, or follow from measured constants, ωB97M-V's values with no outer waters were 9.3 powers of ten off on average (185% of their mean size), with a mean error of +9.3. The other methods' average misses were: PBE0-D3(BJ) 10.0, r²SCAN-D4 10.1, LC-ωPBE-D3(BJ) 10.4, CCSD(T) 9.1 (on 188). Between like-charged cases that differ only in the ion or the ligand, the 2741 changes were off by 121% of their measured mean size, and 93% of the 1754 of a power of ten or more had the right sign. Within one oxidation state, the 2708 changes were off by 120% of their measured mean size, and 93% of the 1736 of a power of ten or more had the right sign. The check of ωB97M-V, whose marks were 2 powers of ten, 50% and 85%, was missed. For the 270 with a ligand that we class, like this one, as binding by one donor, the mean error was +6.9, with a standard deviation of 5.1. For the 78 with this case's charges, the mean error was +4.3, with a standard deviation of 3.5. For the 15 with this ion, the mean error was +10.8, with a standard deviation of 7.8. Too few have this ligand to give an error for those.", "log₁₀ K of binding": {"ωB97M-V": 3.7, "PBE0-D3(BJ)": 4.9, "r²SCAN-D4": 4.7, "LC-ωPBE-D3(BJ)": 5.2, "CCSD(T)": 4.7}, "agreement": "The 5 methods agree in sign, and span 1.5, or 41% of ωB97M-V's value. They share the structures and the model of the water, whose errors aren't in that spread.", "in_another_continuum": {"ωB97M-V in C-PCM": 3.0}}], "free_energy's_parts_kJ_per_mol": {"ωB97M-V energy in a vacuum": 11.0, "ωB97M-V SMD solvation": -33.3, "B3LYP-D4 nuclear motion, with spin and symmetry": 1.1, "total with no outer waters": -21.2, "ωB97M-V change to the model with outer waters": -5.9, "total with 12 outer waters": -27.1}, "species": [{"species": "[Sn(NH₂OH)(H₂O)₄]²⁺", "spin": "singlet", "coordination_number": 5, "shape": "irregular, and nearest to square pyramidal", "bonds_to_the_centre": [{"donor": "O on N of NH₂OH", "B3LYP-D4_lengths_Å": [2.171], "ωB97M-V_bond_orders": [0.5]}, {"donor": "H₂O", "B3LYP-D4_lengths_Å": [2.426, 2.502, 2.513, 2.728], "ωB97M-V_bond_orders": [0.28, 0.24, 0.23, 0.15]}], "ωB97M-V_charges_e": {"Sn": 1.2, "NH₂OH": 0.26, "H₂O, on average": 0.14}, "the_ligands'_movable_protons_are_on": {"amine N": 1}, "most_positive_proton": {"on": "O", "ωB97M-V_charge_e": 0.435, "B3LYP-D4_bond_length_Å": 0.973}, "ωB97M-V_levels_eV": {"highest filled": -9.979, "lowest empty": 0.491}, "ωB97M-V_dipole_D": 8.71, "ωB97M-V_SMD_solvation_energy_kJ_per_mol": -875.8, "CCSD_T1_diagnostic": 0.0122, "B3LYP-D4_zero_point_energy_kJ_per_mol": 365.9, "symmetry_number": 4, "searched": {"relaxations by the learned potential": 528, "constitutions ranked by DFT": 63, "forms that DFT began to relax": 13}, "other_forms": [{"form": "[Sn(NH₂OH)(H₂O)₅]²⁺", "spin": "singlet", "shape": "pentagonal pyramidal", "donors": {"O on N of NH₂OH": 1, "H₂O": 5}, "the_ligands'_movable_protons_are_on": {"amine N": 1}, "free_energy_above_it_with_no_outer_waters_kJ_per_mol": {"ωB97M-V": 6.3, "PBE0-D3(BJ)": 7.5, "r²SCAN-D4": 4.6, "LC-ωPBE-D3(BJ)": 9.9}}, {"form": "[Sn(NH₂OH)(H₂O)₃]²⁺", "spin": "singlet", "shape": "seesaw", "donors": {"O on N of NH₂OH": 1, "H₂O": 3}, "the_ligands'_movable_protons_are_on": {"amine N": 1}, "free_energy_above_it_with_no_outer_waters_kJ_per_mol": {"ωB97M-V": -0.7, "PBE0-D3(BJ)": -0.9, "r²SCAN-D4": 1.2, "LC-ωPBE-D3(BJ)": -4.1}}], "its_clusters_with_outer_waters": [{"hydrogen_bonds_given_to_the_outer_waters": 9, "hydrogen_bonds_taken_from_them": 2, "ωB97M-V_charge_on_them_e": 0.47, "B3LYP-D4_bonds_to_the_centre_Å": {"O on N of NH₂OH": [2.237], "H₂O": [2.336, 2.39, 2.601, 2.818]}, "ωB97M-V_chemical_potential_less_that_with_no_outer_waters_kJ_per_mol": -7.8}]}, {"species": "NH₂OH", "spin": "singlet", "the_ligands'_movable_protons_are_on": {"O on N": 1}, "most_positive_proton": {"on": "O", "ωB97M-V_charge_e": 0.421, "B3LYP-D4_bond_length_Å": 0.969}, "ωB97M-V_most_negative_donor's_charge_e": -0.55, "ωB97M-V_levels_eV": {"highest filled": -10.035, "lowest empty": 1.509}, "ωB97M-V_dipole_D": 0.78, "ωB97M-V_SMD_solvation_energy_kJ_per_mol": -21.9, "CCSD_T1_diagnostic": 0.0104, "B3LYP-D4_zero_point_energy_kJ_per_mol": 104.1, "symmetry_number": 1, "searched": {"relaxations by the learned potential": 132, "constitutions ranked by DFT": 2, "forms that DFT began to relax": 3}, "its_clusters_with_outer_waters": [{"hydrogen_bonds_given_to_the_outer_waters": 2, "hydrogen_bonds_taken_from_them": 2, "ωB97M-V_charge_on_them_e": -0.06, "ωB97M-V_chemical_potential_less_that_with_no_outer_waters_kJ_per_mol": 6.5}, {"hydrogen_bonds_given_to_the_outer_waters": 2, "hydrogen_bonds_taken_from_them": 2, "ωB97M-V_charge_on_them_e": -0.05, "ωB97M-V_chemical_potential_less_that_with_no_outer_waters_kJ_per_mol": 9.8}, {"hydrogen_bonds_given_to_the_outer_waters": 1, "hydrogen_bonds_taken_from_them": 2, "ωB97M-V_charge_on_them_e": -0.06, "ωB97M-V_chemical_potential_less_that_with_no_outer_waters_kJ_per_mol": 15.2}]}, {"species": "[Sn(NH₂OH)₂(H₂O)₂]²⁺", "spin": "singlet", "coordination_number": 4, "shape": "distorted seesaw", "bonds_to_the_centre": [{"donor": "O on N of NH₂OH", "B3LYP-D4_lengths_Å": [2.177, 2.21], "ωB97M-V_bond_orders": [0.5, 0.47]}, {"donor": "H₂O", "B3LYP-D4_lengths_Å": [2.466, 2.594], "ωB97M-V_bond_orders": [0.25, 0.2]}], "ωB97M-V_charges_e": {"Sn": 1.18, "NH₂OH, on average": 0.26, "H₂O, on average": 0.15}, "the_ligands'_movable_protons_are_on": {"amine N": 2}, "most_positive_proton": {"on": "O", "ωB97M-V_charge_e": 0.435, "B3LYP-D4_bond_length_Å": 0.972}, "ωB97M-V_levels_eV": {"highest filled": -9.987, "lowest empty": 0.457}, "ωB97M-V_dipole_D": 9.47, "ωB97M-V_SMD_solvation_energy_kJ_per_mol": -869.4, "CCSD_T1_diagnostic": 0.0129, "B3LYP-D4_zero_point_energy_kJ_per_mol": 358.3, "symmetry_number": 2, "searched": {"relaxations by the learned potential": 220, "constitutions ranked by DFT": 32, "forms that DFT began to relax": 9}, "other_forms": [{"form": "[Sn(NH₂OH)₂(H₂O)₃]²⁺", "spin": "singlet", "shape": "square pyramidal", "donors": {"O on N of NH₂OH": 2, "H₂O": 3}, "the_ligands'_movable_protons_are_on": {"amine N": 2}, "free_energy_above_it_with_no_outer_waters_kJ_per_mol": {"ωB97M-V": 4.3, "PBE0-D3(BJ)": 3.9, "r²SCAN-D4": 1.7, "LC-ωPBE-D3(BJ)": 7.3}}, {"form": "[Sn(NH₂OH)₂(H₂O)]²⁺", "spin": "singlet", "shape": "trigonal pyramidal", "donors": {"O on N of NH₂OH": 2, "H₂O": 1}, "the_ligands'_movable_protons_are_on": {"amine N": 2}, "free_energy_above_it_with_no_outer_waters_kJ_per_mol": {"ωB97M-V": 3.6, "PBE0-D3(BJ)": 2.6, "r²SCAN-D4": 6.7, "LC-ωPBE-D3(BJ)": 0.0}}], "B3LYP-D4_harmonic_wavenumbers_cm⁻¹": "52 68 79 105 117 134 155 175 186 205 229 255 275 290 318 346 370 381 434 451 557 1050 1068 1196 1204 1215 1219 1512 1526 1564 1576 1577 1578 1594 1599 3187 3217 3405 3407 3458 3464 3733 3740 3812 3822", "B3LYP-D4_atoms_Å": "Sn 0.000 0.000 0.000; N 1.116 1.543 -2.508; O -0.042 1.323 -1.769; H 1.960 1.433 -1.906; H 1.180 0.881 -3.297; N -0.566 2.986 0.400; O -0.180 1.858 1.120; H 0.027 3.789 0.659; H -0.463 2.809 -0.624; O -2.359 0.563 -0.445; O 2.459 0.802 -0.198; H 1.104 2.499 -2.893; H -1.548 3.231 0.597; H -2.953 0.253 0.261; H -2.707 0.166 -1.262; H 2.691 1.451 0.488; H 3.125 0.098 -0.133", "forms_compared_with_outer_waters": {"about": "Each is from its own search, and as DFT left it. Their free energies are by ωB97M-V and the learned potential's vibrations, and are unsure by about 10 kJ/mol. ", "forms": [{"form": "[Sn(NH₂OH)₂(H₂O)₂]²⁺", "spin": "singlet", "shape": "seesaw", "donors": {"O on N of NH₂OH": 2, "H₂O": 2}, "the_ligands'_movable_protons_are_on": {"amine N": 2}, "free_energy_kJ_per_mol": 0}, {"form": "[Sn(NH₂OH)₂(H₂O)₃]²⁺", "spin": "singlet", "shape": "square pyramidal", "donors": {"O on N of NH₂OH": 2, "H₂O": 3}, "the_ligands'_movable_protons_are_on": {"amine N": 2}, "free_energy_kJ_per_mol": 0}]}, "its_clusters_with_outer_waters": [{"hydrogen_bonds_given_to_the_outer_waters": 8, "hydrogen_bonds_taken_from_them": 3, "ωB97M-V_charge_on_them_e": 0.4, "B3LYP-D4_bonds_to_the_centre_Å": {"O on N of NH₂OH": [2.19, 2.233], "H₂O": [2.477, 2.496]}, "ωB97M-V_chemical_potential_less_that_with_no_outer_waters_kJ_per_mol": -21.3}], "the_first_cluster's_B3LYP-D4_atoms_Å": "Sn 0.000 0.000 0.000; N 0.823 2.019 -2.250; O -0.109 1.020 -1.936; H 1.641 1.932 -1.612; H 1.128 1.895 -3.246; N -1.677 2.617 0.409; O -0.600 1.916 0.978; H -1.337 3.302 -0.306; H -2.314 1.931 -0.044; O -2.454 0.075 -0.323; O 2.253 1.068 -0.102; H 0.377 2.954 -2.116; H -2.194 3.107 1.175; H -2.884 -0.310 0.486; H -2.852 -0.359 -1.126; H 2.600 1.594 0.673; H 2.924 0.363 -0.291; O -2.904 3.599 2.772; H -2.655 2.754 3.206; H -3.874 3.603 2.761; O -0.798 4.253 -1.705; H -1.537 4.184 -2.368; H -0.559 5.190 -1.648; O -2.102 1.117 -3.747; H -1.689 0.964 -4.626; H -1.360 1.061 -3.091; O -1.818 1.085 3.341; H -1.231 0.857 4.078; H -1.229 1.318 2.585; O -2.746 3.757 -3.501; H -2.583 2.786 -3.619; H -3.640 3.823 -3.132; O -3.433 -0.955 -2.614; H -3.042 -0.223 -3.156; H -4.393 -0.856 -2.699; O 3.188 2.472 1.987; H 2.381 2.987 2.248; H 3.835 3.135 1.701; O 0.804 3.619 2.579; H 0.695 4.508 2.208; H 0.285 3.027 1.980; O -0.821 0.774 -6.202; H -1.118 1.372 -6.908; H -0.827 -0.110 -6.603; O -3.371 -0.804 2.059; H -2.864 -0.166 2.617; H -4.304 -0.621 2.247; O 3.991 -0.933 -0.706; H 4.275 -1.445 0.069; H 4.818 -0.631 -1.113; O 1.539 1.490 -4.904; H 1.939 2.230 -5.386; H 0.734 1.254 -5.419"}], "run_times": ["a search by a learned potential (OrbMol-v2, with a cheap continuum), with single points by B3LYP-D4 in C-PCM water in PySCF, 3 runs (3 to 18 atoms): 18 to 254 s each on 8 vCPUs (AMD EPYC).", "relaxation of the likeliest forms by B3LYP-D4 in C-PCM water, in PySCF, 3 runs (18 to 21 atoms): 291 to 699 s each on 8 vCPUs (AMD EPYC).", "a search by a learned potential (OrbMol-v2, with a cheap continuum), with single points and forces by B3LYP-D4 in C-PCM water in PySCF, 2 runs (21 atoms): 304 to 365 s each on 8 vCPUs (AMD EPYC, Intel Xeon).", "relaxation of the likeliest forms by B3LYP-D4 in C-PCM water, in PySCF, 2 runs (3 to 5 atoms): 17 to 33 s each on 4 vCPUs (AMD EPYC).", "vibrations by B3LYP-D4 in C-PCM water, in PySCF, 3 runs (3 to 14 atoms): 5 to 365 s each on 4 vCPUs (AMD EPYC).", "def2-TZVPD single points in PySCF, in four functionals in SMD water, and in ωB97M-V also in C-PCM and a vacuum, 13 runs (3 to 21 atoms): 11 to 486 s each on 4 vCPUs (AMD EPYC, Intel Xeon).", "vibrations by B3LYP-D4 in C-PCM water, in PySCF, 5 runs (15 to 21 atoms): 177 to 390 s each on 16 vCPUs (AMD EPYC, Intel Xeon).", "a search of outer waters by a learned potential (OrbMol-v2, with a cheap continuum), 7 runs (41 to 57 atoms): 546 to 1,682 s each on 32 vCPUs (AMD EPYC, Intel Xeon).", "relaxation with outer waters by B3LYP-D4 in C-PCM water, in PySCF, 7 runs (41 to 57 atoms): 406 to 2,118 s each on 16 vCPUs (AMD EPYC, Intel Xeon).", "def2-TZVPD single points in PySCF, in three functionals in SMD water (57 atoms): 741 s on 32 vCPUs (AMD EPYC).", "def2-TZVPD single points in PySCF, in three functionals in SMD water, 3 runs (53 to 56 atoms): 1,016 to 1,371 s each on 16 vCPUs (AMD EPYC, Intel Xeon).", "vibrations with outer waters by B3LYP-D4 in C-PCM water, in PySCF, 9 runs (41 to 57 atoms): 809 to 2,657 s each on 32 vCPUs (AMD EPYC, Intel Xeon).", "def2-TZVPD single points in PySCF, in three functionals in SMD water, 3 runs (41 atoms): 702 to 901 s each on 8 vCPUs (AMD EPYC, Intel Xeon).", "a search by a learned potential (OrbMol-v2, with a cheap continuum), with single points and forces by B3LYP-D4 in C-PCM water in PySCF (20 atoms): 345 s on 16 vCPUs (AMD EPYC)."]}